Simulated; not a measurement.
{"material": "P6₃/mmc Nb₂AlC(0001) on P6/mmm YGa₂(10-11)", "family": "joints between two conductors", "design": {"substrate": "YGa2", "film": "Nb2AlC", "fit": 1}, "method": "One abrupt interface between two stoichiometric slabs in vacuum, at 0 K, with the film strained to the substrate. Indices are on the axes of each space group's standard setting. Each crystal was relaxed beforehand in r²SCAN+rVV10 in VASP. The learned potential PET-MAD ranked its faces and endings, and with D3 chose the arrangement, and but for magnetic metals and some other magnets set the film's thinning and inner displacements and each slab's far face, which DFT holds as they are. r²SCAN+rVV10 in our DFT code (PAW, 480 eV, dipole correction) relaxed up to 6 Å on each side of the interface, and the same atoms of each slab alone, for up to three pairs of endings. The values are those of the pair with the highest work of separation less the cost of its two cuts, which is the potential's less what the bare slabs gain in DFT.", "check_against_measurements": {"summary": "The works were compared with published values for 30 pairs. The 6 pairs of solid elements, whose values rest on estimated surface energies, were 0.27 J/m² off (root mean square), but the 24 of a metal on a carbide, nitride or boride, mostly measured as liquid drops and then raised by 28% (the median by which the solid metals' calculated surface energies exceed their liquids' measured surface tensions), were 1.3 J/m² too high on average, and their differences hardly beat predicting none (1.15 against 1.26 J/m²). The work functions of 41 faces, nearly all of elements, were 0.31 eV off, and 0.11 eV too low on average. Works between other compounds, and the distance, are unchecked. About a fifth of the library was added after this comparison: most of its magnets, ordered alloys and semimetals, every crystal of over 24 atoms, and those with Pr, Nd or a noble gas.", "properties": {"work of separation": {"bar": "missed, with an error in a change of 1.18 J/m², against a bar of 0.45 and 1.44 for predicting no change", "least_change_taken_as_resolved": "1.45 J/m²"}, "contact potential": {"bar": "missed, with an error in a change of 0.41 eV, against a bar of 0.30 and 0.82 for predicting no change", "least_change_taken_as_resolved": "0.45 eV"}}}, "warnings": ["Nothing tests how far the two crystals would react in time, or whether this interface could be grown. Other faces, endings or oxygen contents can give very different values."], "substrate": {"formula": "YGa2", "space_group": "P6/mmm", "lattice_lengths_A": [4.164, 4.164, 4.111], "face": "(10-11)", "cells_in_the_ending": 1, "outer_planes_before_relaxing": "Ga, Y at 0.5 Å, Ga at 0.9 Å, Ga at 2.7 Å", "on_the_relaxed_bare_face": "each element's outermost atom lies at a depth of 0.0 Å for Ga and 0.4 Å for Y", "bare_work_function_eV": 4.15}, "film": {"formula": "Nb2AlC", "space_group": "P6_3/mmc", "lattice_lengths_A": [3.097, 3.097, 13.922], "face": "(0001)", "cells_in_the_ending": 1, "outer_planes_before_relaxing": "Nb, C at 1.3 Å, Nb at 2.5 Å", "on_the_relaxed_bare_face": "each element's outermost atom lies at a depth of 0.0 Å for Nb, 1.1 Å for C and 4.6 Å for Al", "note": "The lattice lengths are the unstrained crystal's, and the bare levels the strained film's.", "bare_work_function_eV": 4.76}, "fit": "8 cells of Nb₂AlC(0001) on 3 of YGa₂(10-11), with [5-1-40] along [1-10-1], in 68.3 Å² and 109 atoms; the film is strained by +1.9% and +0.9% in the plane and −1.2% along its normal", "values": {"work_of_separation_J_per_m2": 3.57, "shortest_distance_across_A": 2.64, "contact_potential_eV": 0.61}, "standard_errors": {}, "definitions": {"work_of_separation_J_per_m2": "The energy to part the interface into two relaxed slabs, with the film still strained.", "shortest_distance_across_A": "The shortest distance between an atom of the substrate and one of the film.", "contact_potential_eV": "The film's work function less the substrate's, on the bare faces that join."}, "search": ["the learned potential PET-MAD, with D3's dispersion, relaxed 32 placings of 2 pairs of endings, and has a work of separation of 3.77 J/m² for this one", "YGa₂ ends, before relaxing and in one cell of its face, in Ga, Y at 0.5 Å, Ga at 0.9 Å, Ga at 2.7 Å", "Nb₂AlC ends, before relaxing and in one cell of its face, in Nb, C at 1.3 Å, Nb at 2.5 Å"], "other_endings": ["in the same DFT with Nb₂AlC ending in Al, Nb at 2.2 Å, which ranks 1.12 J/m² behind: contact potential +0.03 eV and work of separation 2.47 J/m², with a bare work function of 4.18 eV for Nb₂AlC and Al–Ga nearest across (its joined cell's furthest atom, of Ga, moved 0.39 Å)"], "bonding": "shortest distance across 2.64 Å (Nb–Ga, the film's atom first); contacts within 1.17 times their covalent radii and 0.7 Å of both atoms' shortest: Nb–Ga 23.4 per nm² at 2.64–3.30 Å, Nb–Y 10.2 per nm² at 3.14–3.40 Å", "structure": {"cell_A": [[6.246, 5.468, 0.0], [-6.246, 5.468, 0.0], [0.0, 0.0, 38.4]], "symbols": "Ga Y Ga Ga Y Ga Ga Y Ga Ga Y Ga Ga Y Ga Ga Y Ga Ga Y Ga Ga Y Ga Ga Y Ga Ga Y Ga Ga Y Ga Ga Y Ga Ga Y Ga Ga Y Ga Ga Y Ga Al Nb C Nb Al Nb C Nb Al Nb C Nb Al Nb C Nb Al Nb C Nb Al Nb C Nb Al Nb C Nb Al Nb C Nb Al Nb C Nb Al Nb C Nb Al Nb C Nb Al Nb C Nb Al Nb C Nb Al Nb C Nb Al Nb C Nb Al Nb C Nb", "substrate_atoms": 45, "positions_from_the_learned_potential_A": [[-0.01, 8.81, 6.57], [2.07, 6.79, 6.97], [-4.17, 4.48, 7.22], [-0.0, 6.06, 9.16], [-0.0, 9.28, 9.66], [2.08, 6.91, 10.09], [2.08, 8.52, 11.87], [0.0, 6.18, 12.33], [0.0, 9.31, 12.78], [-0.06, 10.87, 14.6], [2.09, 8.59, 15.14], [0.06, 6.42, 15.49], [0.22, 7.66, 17.86], [-1.88, 5.51, 17.56], [-4.16, 3.79, 18.13], [2.07, 3.34, 6.57], [-2.09, 6.79, 6.97], [4.15, 4.48, 7.22], [-4.17, 6.06, 9.16], [2.08, 3.81, 9.66], [-2.09, 6.91, 10.09], [-2.08, 8.52, 11.87], [-4.16, 6.18, 12.33], [2.08, 3.84, 12.78], [2.08, 5.43, 14.58], [-2.1, 8.56, 15.06], [-4.16, 6.25, 15.32], [2.09, 2.12, 17.27], [6.06, 5.51, 17.56], [-2.11, 8.6, 18.19], [-2.09, 3.34, 6.57], [-0.01, 1.32, 6.97], [-0.01, 4.48, 7.22], [4.16, 6.06, 9.16], [-2.08, 3.81, 9.66], [-0.0, 1.44, 10.09], [-0.0, 3.05, 11.87], [4.16, 6.18, 12.33], [-2.08, 3.84, 12.78], [-2.02, 5.39, 14.61], [0.02, 3.09, 15.06], [4.11, 6.41, 15.49], [-2.28, 2.19, 17.86], [2.09, 5.21, 17.58], [0.05, 3.13, 18.19], [0.54, 8.12, 31.83], [-1.03, 7.22, 29.64], [0.53, 6.3, 28.42], [0.53, 8.12, 27.19], [-1.04, 7.21, 24.98], [0.52, 8.12, 22.78], [0.54, 6.33, 21.56], [-1.04, 7.2, 20.34], [-4.15, 5.39, 31.83], [0.53, 9.95, 29.64], [2.09, 9.04, 28.42], [-4.15, 5.39, 27.19], [0.53, 9.94, 24.98], [-4.16, 5.41, 22.75], [2.09, 9.01, 21.57], [0.54, 9.9, 20.35], [-2.59, 8.12, 31.83], [-4.15, 7.22, 29.64], [-2.59, 6.3, 28.42], [-2.59, 8.12, 27.19], [-4.16, 7.21, 24.98], [-2.62, 8.11, 22.75], [-2.62, 6.3, 21.49], [-4.16, 7.27, 20.12], [5.22, 5.39, 31.83], [3.65, 4.48, 29.64], [-1.03, 9.04, 28.42], [5.22, 5.39, 27.19], [3.65, 4.47, 24.98], [5.22, 5.39, 22.77], [-1.04, 9.02, 21.56], [3.67, 4.52, 20.38], [0.54, 2.65, 31.83], [-1.03, 1.75, 29.64], [0.53, 0.83, 28.42], [0.53, 2.65, 27.19], [-1.04, 1.74, 24.98], [0.55, 2.64, 22.75], [0.55, 0.83, 21.49], [-1.03, 1.73, 20.34], [2.1, 5.39, 31.83], [0.53, 4.48, 29.64], [2.09, 3.57, 28.42], [2.09, 5.39, 27.19], [0.53, 4.47, 24.98], [2.09, 5.39, 22.77], [2.09, 3.55, 21.5], [0.51, 4.52, 20.38], [-2.59, 2.65, 31.83], [2.09, 7.22, 29.64], [3.65, 6.3, 28.42], [-2.59, 2.65, 27.19], [2.09, 7.21, 24.98], [-2.59, 2.65, 22.78], [3.63, 6.33, 21.56], [2.09, 7.21, 20.25], [-1.02, 5.39, 31.83], [-2.59, 4.48, 29.64], [-1.03, 3.57, 28.42], [-1.03, 5.39, 27.19], [-2.6, 4.47, 24.98], [-1.04, 5.39, 22.77], [-1.03, 3.56, 21.55], [-2.61, 4.43, 20.36]], "relaxed_positions_A": [[-0.01, 8.81, 6.57], [2.07, 6.79, 6.97], [-4.17, 4.48, 7.22], [-0.0, 6.06, 9.16], [-0.0, 9.28, 9.66], [2.08, 6.91, 10.09], [2.08, 8.52, 11.87], [0.0, 6.18, 12.33], [0.0, 9.31, 12.78], [-0.07, 10.88, 14.59], [2.08, 8.57, 15.15], [0.06, 6.38, 15.51], [0.29, 7.71, 17.99], [-1.8, 5.56, 17.6], [-4.16, 3.95, 18.2], [2.07, 3.34, 6.57], [-2.09, 6.79, 6.97], [4.15, 4.48, 7.22], [-4.17, 6.06, 9.16], [2.08, 3.81, 9.66], [-2.09, 6.91, 10.09], [-2.08, 8.52, 11.87], [-4.16, 6.18, 12.33], [2.08, 3.84, 12.78], [2.08, 5.4, 14.59], [-2.12, 8.54, 15.04], [-4.16, 6.13, 15.42], [2.08, 2.14, 17.27], [5.97, 5.56, 17.6], [-2.13, 8.59, 18.25], [-2.09, 3.34, 6.57], [-0.01, 1.32, 6.97], [-0.01, 4.48, 7.22], [4.16, 6.06, 9.16], [-2.08, 3.81, 9.66], [-0.0, 1.44, 10.09], [0.0, 3.05, 11.87], [4.16, 6.18, 12.33], [-2.08, 3.84, 12.78], [-2.01, 5.41, 14.59], [0.04, 3.07, 15.04], [4.11, 6.38, 15.51], [-2.36, 2.25, 17.98], [2.08, 5.22, 17.6], [0.06, 3.12, 18.25], [0.53, 8.13, 31.89], [-1.03, 7.23, 29.7], [0.53, 6.31, 28.48], [0.53, 8.13, 27.25], [-1.04, 7.22, 25.04], [0.52, 8.12, 22.84], [0.53, 6.34, 21.61], [-1.04, 7.23, 20.4], [-4.15, 5.4, 31.89], [0.53, 9.96, 29.7], [2.09, 9.05, 28.48], [-4.16, 5.4, 27.25], [0.52, 9.95, 25.04], [-4.16, 5.42, 22.8], [2.09, 9.03, 21.63], [0.53, 9.92, 20.43], [-2.59, 8.13, 31.89], [-4.16, 7.23, 29.7], [-2.6, 6.31, 28.48], [-2.6, 8.13, 27.25], [-4.16, 7.22, 25.04], [-2.63, 8.12, 22.8], [-2.62, 6.31, 21.54], [-4.16, 7.27, 20.19], [5.22, 5.4, 31.89], [3.65, 4.49, 29.7], [-1.03, 9.05, 28.48], [5.21, 5.4, 27.25], [3.65, 4.48, 25.04], [5.22, 5.4, 22.82], [-1.04, 9.04, 21.61], [3.67, 4.54, 20.43], [0.53, 2.66, 31.89], [-1.03, 1.76, 29.7], [0.53, 0.84, 28.48], [0.53, 2.66, 27.25], [-1.04, 1.75, 25.04], [0.55, 2.65, 22.8], [0.54, 0.85, 21.54], [-1.04, 1.76, 20.4], [2.1, 5.4, 31.89], [0.53, 4.49, 29.7], [2.09, 3.58, 28.48], [2.09, 5.4, 27.25], [0.52, 4.48, 25.04], [2.09, 5.4, 22.81], [2.09, 3.57, 21.54], [0.5, 4.54, 20.43], [-2.59, 2.66, 31.89], [2.09, 7.23, 29.7], [3.65, 6.31, 28.48], [-2.6, 2.66, 27.25], [2.08, 7.22, 25.04], [-2.6, 2.65, 22.84], [3.64, 6.34, 21.61], [2.09, 7.25, 20.34], [-1.03, 5.4, 31.89], [-2.6, 4.49, 29.7], [-1.03, 3.58, 28.48], [-1.03, 5.4, 27.25], [-2.6, 4.48, 25.04], [-1.05, 5.4, 22.82], [-1.04, 3.57, 21.61], [-2.61, 4.45, 20.43]], "largest_force_eV_per_A": 0.077}, "run_times": ["structure search with the learned potential PET-MAD and D3 (109 atoms): 146 s on 16 vCPUs (AMD EPYC).", "r²SCAN+rVV10 relaxation of a slab in our DFT code, 5 runs (45 to 109 atoms): 49 to 235 s each on 16 vCPUs (AMD EPYC, Intel Xeon).", "r²SCAN+rVV10 single point of a slab in our DFT code, 5 runs (45 to 109 atoms): 50 to 193 s each on 16 vCPUs (AMD EPYC, Intel Xeon)."]}